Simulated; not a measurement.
{"formula": "KTlAl2Br8", "space_group": "R-3", "property": "spin–orbit splittings at the band edges", "method": {"name": "r²SCAN with spin–orbit coupling", "program": "dft", "known_error": "In our tests on 11 semiconductors with no atom heavier than tellurium, r²SCAN's split-off energies were typically 5% under the measured ones (in Carrier and Wei, arXiv:cond-mat/0403409), while its gaps are usually too narrow, and its spin splittings have had only one test against measurement (Sakano et al., arXiv:1205.3005)."}, "notes": ["The bands, and so the gap, were made self-consistent with spin–orbit coupling, with no atom moved.", "The crystal has an inversion, which with time reversal keeps every level twofold, so no band's spins are split.", "The ground state's gap with the coupling is from another run, whose band edges were sought in another way.", "Coordinates of k are in the reciprocal axes of the conventional cell.", "The remaining notes are on the crystal's structure and ground state.", "Without spin–orbit coupling, the gap in r²SCAN+rVV10 of a halide of Tl or Pb is typically about 10% too narrow.", "With spin–orbit coupling a gap in r²SCAN+rVV10 is usually too narrow, so it needn't be nearer the real one than the gap without."], "structure": {"cell": {"a": 6.962, "c": 28.433}, "sites": [["K", "3a", 0, 0, 0], ["Tl", "3b", 0, 0, 0.5], ["Al", "6c", 0, 0, 0.241], ["Br", "6c", 0, 0, 0.1604], ["Br", "18f", -0.0061, 0.3898, 0.9349]], "relaxed_in": "r²SCAN+rVV10", "starting_structure": "a calculated one from the Alexandria database"}, "values": {"r²SCAN_gap_without_the_coupling_eV": 4.97, "r²SCAN_gap_with_the_coupling_eV": 4.24, "valence_top_at": "Γ", "conduction_bottom_at": "zone-boundary point k = (0, 0, 1.5)", "valence_spin_splitting_meV": 0, "valence_spin_splitting_coefficient_α_eV_Å": 0, "conduction_spin_splitting_meV": 0, "conduction_spin_splitting_coefficient_α_eV_Å": 0}, "ground_state": {"method": "r²SCAN+rVV10", "program": "dft", "energy_above_hull_meV_per_atom": 16, "magnetic_order": "none"}, "notes_on_the_results": {"notes": ["Without the coupling, neither edge is a threefold level that lies clear of the other bands, so no split-off energy is given."]}, "run_times": {"this_property": ["r²SCAN single point, 2 runs (12 atoms): 6 s (25 k-points) and 26 s (108 k-points) on 4 vCPUs (Intel Xeon).", "r²SCAN single point with band energies (12 atoms, 25 k-points, bands at 51 k-points): 13 s on 16 vCPUs (Intel Xeon).", "r²SCAN single point with band energies, 2 runs (12 atoms, 25 k-points): 18 s (bands at 30 k-points) and 20 s (bands at 41 k-points) on 4 vCPUs (Intel Xeon).", "r²SCAN+SOC single point with band energies (12 atoms, 25 k-points, with a search for the band edges over many further k-points): 16 s on 16 vCPUs (Intel Xeon).", "Together these used 12 vCPU-minutes."]}}